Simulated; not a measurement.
{"formula": "Sc6RhO12", "space_group": "R-3", "property": "magnetic ordering temperature, exchange couplings and magnons", "method": {"name": "r²SCAN fit to collinear orders' energies, with a classical Monte Carlo", "program": "The DFT code and UppASD 6.0.2", "known_error": "On insulators in our tests, it came within a quarter of the measured ordering temperature for 8 of 17, and was mostly too high."}, "notes": ["These values belong to the calculated collinear order, which may well not be the real one, and another order would have others.", "The couplings are from the energies of collinear orders, with the relaxed crystal held. 6 runs were made, in cells of up to 38 atoms. The k-meshes have 48 to 60 points.", "They are fitted to E = −Σ J e·e over pairs of unit vectors, so a positive J favours parallel spins. There are 3 couplings, out to 8.7 Å, which take in those of longer bonds. They have as many terms as there are energies, so nothing tests the fit.", "The model leaves out anisotropy, which can hold a collinear order against a small gain.", "The Curie–Weiss temperature is much rougher than an ordering temperature, and can have the wrong sign where couplings compete.", "A coupling's neighbours are the number of such pairs that an atom of its first site has, on average.", "With the same couplings, quantum spins S would have mean-field and Curie–Weiss temperatures (S + 1)/S times as large as these classical ones.", "The remaining notes are on the crystal's structure and ground state.", "r²SCAN can choose the wrong magnetic order, or give one to a crystal that really has none."], "caution": "Some of these results are doubtful; see the notes after them.", "values": {"neel_temperature_K": null, "mean_field_temperature_K": null, "curie_weiss_temperature_K": 16, "model_keeps_the_order": false, "magnon_bandwidth_meV": null, "mean_spins_with_what_they_induce_μB": {"Rh": 3.0}, "chief_couplings": [{"pair": "Rh–Rh", "distance_Å": 6.06, "neighbours": 6, "spins": "33% opposed", "J_meV": 1.69}, {"pair": "Rh–Rh", "distance_Å": 7.88, "neighbours": 6, "spins": "67% opposed", "J_meV": -0.64}, {"pair": "Rh–Rh", "distance_Å": 8.73, "neighbours": 2, "spins": "opposed", "J_meV": -1.12}]}, "structure": {"cell": {"a": 9.207, "c": 8.731}, "sites": [["Sc", "18f", 0.0357, 0.2512, 0.6404], ["Rh", "3a", 0, 0, 0], ["O", "18f", 0.026, 0.218, 0.3956], ["O", "18f", 0.029, 0.1891, 0.8816]], "relaxed_in": "r²SCAN", "starting_structure": "a calculated one from the Alexandria database"}, "ground_state": {"method": "r²SCAN", "program": "dft", "energy_above_hull_meV_per_atom": 68, "magnetic_order": "antiferromagnetic"}, "notes_on_the_results": {"notes": ["All of one atom's couplings add up to: Rh +6.92 meV. In such a sum each counts as positive where it favours this order. In the model, parallel spins lie 1.4 meV per spin above this order, with the structure held.", "Cooled in UppASD, the model ends in a spiral or canted state, 1.2 meV per spin below this order. That gain is 25.7% of the cooled state's energy. In that state the Rh–Rh pairs at 6.06 Å that are opposed in this order have a mean cosine of +0.50, and the Rh–Rh pairs at 6.06 Å that are parallel in this order have a mean cosine of +0.57.", "In a classical Monte Carlo (UppASD) the cooled state orders at 22 K, against 36 K in mean field. Since that state isn't the collinear order that was calculated, neither of its temperatures is given as a value.", "The remaining notes are on the crystal's structure and ground state.", "Without a U, the gap in r²SCAN of a compound with moments on an open d shell can be several times too narrow.", "The ground state leaves out spin–orbit coupling, which is strong on Rh, and can change or remove the moments, and with them the order and any gap."]}, "run_times": {"this_property": ["r²SCAN single point, 6 runs (38 atoms, spin-polarised): from 12 s (50 k-points) to 33 s (60 k-points) on 16 vCPUs (AMD EPYC), summing to 2.4 min.", "UppASD, classical Heisenberg Monte Carlo temperature scan with the model's ground state (2 spins and 14 couplings per cell, supercells of some thousands of spins): 35 s on 16 vCPUs (AMD EPYC).", "Together these used 48 vCPU-minutes."]}}